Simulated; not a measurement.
{"layers_of": "NH", "formula": "HN", "series": "Only the coverage changes.", "face": "β-Mo₂N(001)", "about": "Part of a network of reactions for the thermal atomic layer deposition of Mo2N on itself. The slab was cut from the crystal at rev-vdW-DF2's lattice (a = 4.244, c = 7.987 Å), and is 10.3 Å thick, with its lowest 67% of atoms held and Mo and N outermost. In rev-vdW-DF2 it had the lowest surface energy of 12 endings with the film's own formula, of 8 low-index faces that aren't polar, each in its smallest cell. In rev-vdW-DF2's tests of this slab with Cl, CO and an adatom, a finer k-mesh than the energies' moved an energy of adsorption by up to 0.03 eV (1.3%), a wider cell (where the site was the same) by 0.01 eV (0.4%), and more held layers by 0.01 eV (0.6%), where the percentages are of those energies' mean size. In rev-vdW-DF2 3.5% of the bulk crystal's phonon modes are imaginary, down to 125i cm⁻¹, so it may distort, though this slab didn't. By that functional's static energies this ending would take up more N wherever the film is stable, so a lone fragment here binds to a face that would probably be partly covered. Vibrations are taken on a rigid slab, so by the reduced mass the stretch of a bond to one of its N, other than H's, can be a quarter or more too low. The film is taken to be this form of the crystal, though it may grow in another, or be amorphous.", "method": "Plane-wave PAW DFT in our DFT code. rev-vdW-DF2 made the structures and vibrations, from starts that learned potentials proposed, and r²SCAN+rVV10, optB88-vdW and RPBE are single points on those structures. optB88-vdW is close kin to rev-vdW-DF2, so their agreement shows little. RPBE has no dispersion, so it binds large fragments too weakly, to the slab and to each other. A star marks what is adsorbed. Energies are electronic, with no zero-point energy unless they say so. PET-MAD ran with D3 dispersion. The slab is Mo72N36, with its lowest 72 atoms held, in a cell of 1.08 nm² by 27.5 Å, with a dipole correction. Its k-mesh is 2×2 shifted for structures and 3×3 shifted for energies, which are extrapolated from a Gaussian smearing of 0.2 eV. Each energy had a search for lower electronic states. rev-vdW-DF2's also tested for a magnet, and the other methods have spin only where it found one. Each layer is the lowest that was found with every copy whole and touching the slab, and with no atom of the slab over about 1.8 Å from its site. It has to repeat with the cell, so an order that doesn't fit is missed. Copies may not come within bonding distance, of about 1.25 single bonds, except by metal, Si or B atoms, or as bare P. Nothing here tests a layer against breaking up, or against a compound of the film.", "known_errors": ["Against 9 binding energies of H, O and small molecules on Ru, Rh and Ir, derived from measurements, the mean absolute error was 0.33 eV (29% of the mean size) in rev-vdW-DF2, 0.49 (43%) in r²SCAN+rVV10, 0.33 (29%) in optB88-vdW and 0.29 (25%) in RPBE. In rev-vdW-DF2, all of them were too strong. RPBE's error is mostly that of NH₃ and two alkanes, which it binds too weakly or not at all. In rev-vdW-DF2, 7 differences between them of over 0.2 eV (0.61 on average) were 25% off, and 100% had the right sign. So rev-vdW-DF2 missed our pass mark (0.2 eV and 25%, with differences under 50% off and 85% right in sign). Trends between faces are barely tested. No measured case had a halogen, a precursor or a large ligand, or was on Mo or a compound.", "Against the 7 densest layers seen in vacuum on Ru and Rh, the mean absolute error was 0.10 of a layer (17% of the mean size) in rev-vdW-DF2, 0.14 (23%) in r²SCAN+rVV10, 0.10 (17%) in optB88-vdW and 0.08 (14%) in RPBE. Ours end where one more molecule binds by under 30 kT, partly at assumed temperatures, and Cl's and Br's were 56% and 31% too dense in rev-vdW-DF2, though slow sticking may limit the measured ones. Against 2 measured falls of binding with coverage on Ru, the mean absolute error was 0.18 eV (41% of the mean size) in rev-vdW-DF2, 0.15 (34%) in r²SCAN+rVV10, 0.18 (40%) in optB88-vdW and 0.07 (16%) in RPBE. So rev-vdW-DF2 met our pass mark (20% in the layers, and 0.2 eV and 50% in the falls). No measured case was of a large ligand, or on Mo or a compound.", "For 42 random fragments and faces, a search twice as long from another seed differed by 0.010 eV a copy on average over 216 counts (4% of their mean change with coverage), and 0.24 at worst, where no atom of the slab had moved by over 0.8 Å. Where one had, it was 0.037 eV a copy on average over 69 counts (11% of their mean change with coverage), and 0.23 at worst.", "In 54 random cases with no spin in the narrower cells, VASP's r²SCAN+rVV10 gave the changes in a copy's mean energy with coverage within 0.011 eV of this program's on average (2.4% of their mean size), and 0.05 eV at worst."], "search": "At each count the learned potential PET-MAD began 80 to 128 relaxations, of ordered and random arrangements and of changes to the lowest. Another learned potential also ranked the lowest, with short anneals. DFT relaxed up to 4 of each count, and a lower one may exist.", "reaction": "NH3(g) → NH* + H2(g)", "how_to_read": "A further copy's energy is the mean for those added since the row before. Structures have z from the clean slab's highest atom. Distances between copies leave out H. Only the last listed copy vibrates, with everything else still, and it needn't be a typical one.", "clean_face_in_rev-vdW-DF2": {"sides_Å": [[12.0, 0.0], [-3.0, 9.0]], "repeats_of_its_smallest_cell": 6, "work_function_eV": 4.15, "highest_atoms_Å": "Mo 4.51 4.50 -2.17; Mo 7.51 1.50 -2.17; Mo -1.49 4.50 -2.17; Mo 1.51 1.50 -2.17; Mo 1.51 7.50 -2.16; Mo 7.51 7.50 -2.17; N 6.01 6.00 -2.27; N 9.01 3.00 -2.27; N 0.01 6.00 -2.27; N 3.01 3.00 -2.27; N 6.01 0.00 -2.26; N 0.01 0.00 -2.27; Mo 7.51 4.50 -2.06; Mo 10.51 1.50 -2.06; Mo 1.51 4.50 -2.06; Mo 4.51 1.50 -2.06; Mo 4.51 7.50 -2.06; Mo -1.49 7.50 -2.06; Mo 6.01 3.00 -0.35; Mo 9.01 0.00 -0.34; Mo 0.01 3.00 -0.35; Mo 3.01 0.00 -0.35; Mo 3.01 6.00 -0.34; Mo 9.01 6.00 -0.34; N 4.51 4.50 0.00; N 7.51 1.50 0.00; N -1.49 4.50 0.00; N 1.51 1.50 0.00; N 1.51 7.50 0.00; N 7.51 7.50 0.00; Mo 6.01 6.00 -0.27; Mo 9.01 3.00 -0.27; Mo 0.01 6.00 -0.27; Mo 3.01 3.00 -0.27; Mo 6.01 0.00 -0.27; Mo 0.01 0.00 -0.27"}, "layers": [{"copies": 1, "per_nm²": 0.9, "each_further_copy_eV": {"rev-vdW-DF2": -0.87, "r²SCAN+rVV10": -0.77, "optB88-vdW": -0.9, "RPBE": -0.29, "range": "0.61 eV, 86% of their mean size (0.13 eV without RPBE)", "signs": "agree"}, "in_rev-vdW-DF2": {"copies_by_their_bonds": {"N to 4 Mo": 1}, "bonds_to_the_slab_Å": {"N–Mo": "2.23 to 2.27"}, "mean_bader_charge_e": -0.95, "work_function_eV": 3.98, "largest_move_of_a_slab_atom_Å": 0.17, "the_last_copy's_wavenumbers_cm-1": "257 351 436 716 795 3288", "structure_Å": "N 1.51 4.50 0.84; H 1.51 4.50 1.87"}}, {"copies": 4, "per_nm²": 3.7, "each_further_copy_eV": {"rev-vdW-DF2": -0.55, "r²SCAN+rVV10": -0.51, "optB88-vdW": -0.61, "RPBE": -0.03, "range": "0.58 eV, 136% of their mean size (0.10 eV without RPBE)", "signs": "too near zero to tell"}, "mean_of_all_copies_eV": {"rev-vdW-DF2": -0.63, "r²SCAN+rVV10": -0.58, "optB88-vdW": -0.68, "RPBE": -0.1}, "in_rev-vdW-DF2": {"copies_by_their_bonds": {"N to 3 Mo": 3, "N to 4 Mo": 1}, "bonds_to_the_slab_Å": {"N–Mo": "2.12 to 2.33"}, "to_the_nearest_other_copy_Å": "3.79 to 3.82", "mean_bader_charge_e": -0.95, "work_function_eV": 3.52, "largest_move_of_a_slab_atom_Å": 0.39, "the_last_copy_is_bonded": "N to 4 Mo", "the_last_copy's_wavenumbers_cm-1": "266 301 423 779 812 3263", "structure_Å": "N 10.22 1.76 1.01; H 10.21 1.75 2.04; N 4.36 1.35 0.92; H 4.37 1.37 1.95; N -1.32 7.67 0.92; H -1.36 7.64 1.95; N 7.54 4.48 0.85; H 7.54 4.50 1.88"}}, {"copies": 6, "per_nm²": 5.6, "each_further_copy_eV": {"rev-vdW-DF2": 0.18, "r²SCAN+rVV10": 0.18, "optB88-vdW": 0.14, "RPBE": 0.89, "range": "0.75 eV, 216% of their mean size (0.04 eV without RPBE)", "signs": "agree"}, "mean_of_all_copies_eV": {"rev-vdW-DF2": -0.36, "r²SCAN+rVV10": -0.32, "optB88-vdW": -0.41, "RPBE": 0.23}, "in_rev-vdW-DF2": {"copies_by_their_bonds": {"N to 4 Mo": 4, "N to 3 Mo": 2}, "bonds_to_the_slab_Å": {"N–Mo": "2.09 to 2.59"}, "to_the_nearest_other_copy_Å": "3.95 to 4.07", "mean_bader_charge_e": -0.98, "work_function_eV": 3.36, "largest_move_of_a_slab_atom_Å": 0.42, "the_last_copy_is_bonded": "N to 4 Mo", "the_last_copy's_wavenumbers_cm-1": "280 387 397 681 731 3178", "structure_Å": "N 10.81 1.38 0.99; H 10.88 1.32 2.01; N 4.81 1.38 0.99; H 4.87 1.33 2.01; N -1.71 7.43 0.10; H -1.15 7.46 0.97; N 7.54 4.54 0.93; H 7.54 4.54 1.95; N 1.54 4.54 0.93; H 1.54 4.54 1.95; N 4.29 7.43 0.10; H 4.85 7.47 0.97"}}, {"copies": 7, "per_nm²": 6.5, "each_further_copy_eV": {"rev-vdW-DF2": 0.29, "r²SCAN+rVV10": 0.21, "optB88-vdW": 0.14, "RPBE": 0.7, "range": "0.56 eV, 167% of their mean size (0.15 eV without RPBE)", "signs": "agree"}, "mean_of_all_copies_eV": {"rev-vdW-DF2": -0.27, "r²SCAN+rVV10": -0.25, "optB88-vdW": -0.33, "RPBE": 0.3}, "in_rev-vdW-DF2": {"copies_by_their_bonds": {"N to 4 Mo": 4, "N to 3 Mo": 2, "N to 1 Mo": 1}, "bonds_to_the_slab_Å": {"N–Mo": "1.77 to 2.43"}, "to_the_nearest_other_copy_Å": "2.74 to 4.15", "mean_bader_charge_e": -0.93, "work_function_eV": 3.4, "largest_move_of_a_slab_atom_Å": 0.75, "the_last_copy_is_bonded": "N to 1 Mo", "the_last_copy's_wavenumbers_cm-1": "172 247 499 543 804 3375", "structure_Å": "N 10.30 1.46 0.95; H 10.24 1.40 1.97; N 4.35 1.78 0.97; H 4.25 1.85 1.99; N -1.89 7.59 -0.03; H -1.32 7.60 0.84; N 7.56 4.41 0.88; H 7.53 4.46 1.91; N 1.56 4.42 0.85; H 1.55 4.46 1.88; N 4.36 7.69 -0.05; H 4.73 7.34 0.86; N 3.12 9.08 2.18; H 2.78 9.40 3.09"}}, {"copies": 10, "per_nm²": 9.3, "mean_of_all_copies_eV": {"rev-vdW-DF2": -0.06, "r²SCAN+rVV10": -0.08, "optB88-vdW": -0.14, "RPBE": 0.44}, "in_rev-vdW-DF2": {"copies_by_their_bonds": {"N to 1 Mo": 4, "N to 4 Mo": 3, "N to 5 Mo": 2, "N to 3 Mo": 1}, "bonds_to_the_slab_Å": {"N–Mo": "1.76 to 2.63"}, "to_the_nearest_other_copy_Å": "2.71 to 2.92", "mean_bader_charge_e": -0.84, "work_function_eV": 3.37, "largest_move_of_a_slab_atom_Å": 1.07, "the_last_copy_is_bonded": "N to 4 Mo", "the_last_copy's_wavenumbers_cm-1": "302 392 490 793 859 3266", "structure_Å": "N 1.78 4.27 0.92; H 1.88 4.21 1.94; N -1.30 7.38 -0.07; H -1.62 7.82 0.82; N 7.77 4.38 0.16; H 7.72 3.87 1.06; N 4.26 7.47 -0.06; H 4.60 7.30 0.91; N 9.77 1.27 1.28; H 9.60 1.23 2.29; N 0.12 6.10 2.14; H 0.50 5.79 3.04; N 6.17 6.01 1.88; H 6.43 5.60 2.78; N -0.08 -0.09 2.20; H -0.44 -0.40 3.11; N 2.97 8.91 2.08; H 2.62 9.23 2.99; N 4.24 1.66 0.90; H 4.18 1.72 1.93"}}, {"copies": 12, "per_nm²": 11.1, "mean_of_all_copies_eV": {"rev-vdW-DF2": 0.08, "r²SCAN+rVV10": 0.07, "optB88-vdW": 0.0, "RPBE": 0.58}, "in_rev-vdW-DF2": {"copies_by_their_bonds": {"N to 1 Mo": 6, "N to 4 Mo": 3, "N to 5 Mo": 2, "N to 3 Mo": 1}, "bonds_to_the_slab_Å": {"N–Mo": "1.75 to 2.55"}, "to_the_nearest_other_copy_Å": "2.63 to 2.91", "mean_bader_charge_e": -0.79, "work_function_eV": 3.46, "largest_move_of_a_slab_atom_Å": 1.08, "the_last_copy_is_bonded": "N to 4 Mo", "the_last_copy's_wavenumbers_cm-1": "334 389 498 804 825 3271", "structure_Å": "N 2.96 0.01 1.99; H 3.26 0.53 2.83; N 3.00 3.17 2.04; H 3.30 2.91 2.98; N 7.25 4.59 -0.10; H 7.65 4.22 0.80; N 1.74 4.55 -0.09; H 1.42 4.73 0.89; N -1.66 7.65 0.13; H -1.60 8.09 1.08; N 9.09 2.96 2.21; H 9.41 3.21 3.15; N 5.86 5.89 2.10; H 5.53 6.17 3.03; N 0.03 6.00 1.78; H -0.03 6.63 2.60; N 9.05 5.91 1.87; H 9.68 6.02 2.68; N 11.26 1.68 1.25; H 11.44 1.70 2.26; N 4.86 1.48 0.92; H 4.97 1.49 1.95; N 7.23 -1.26 0.89; H 7.13 -1.23 1.92"}}, {"copies": 14, "per_nm²": 13.0, "mean_of_all_copies_eV": {"rev-vdW-DF2": 0.25, "r²SCAN+rVV10": 0.26, "optB88-vdW": 0.18, "RPBE": 0.78}, "in_rev-vdW-DF2": {"copies_by_their_bonds": {"N to 1 Mo": 7, "N to 4 Mo": 3, "N to 5 Mo": 2, "N to 3 Mo": 1, "N to 2 Mo and 1 N": 1}, "bonds_to_the_slab_Å": {"N–Mo": "1.76 to 2.56", "N–N": "1.41"}, "to_the_nearest_other_copy_Å": "2.53 to 2.85", "mean_bader_charge_e": -0.76, "work_function_eV": 3.44, "largest_move_of_a_slab_atom_Å": 0.96, "the_last_copy_is_bonded": "N to 1 Mo", "the_last_copy's_wavenumbers_cm-1": "172 240 487 537 759 3336", "structure_Å": "N 3.11 5.99 1.93; H 2.64 5.86 2.83; N 3.94 1.48 1.02; H 3.70 1.51 2.03; N 1.50 4.12 0.86; H 1.52 4.02 1.89; N 6.06 6.09 1.82; H 5.29 6.21 2.49; N 7.54 4.28 0.10; H 7.41 3.88 1.04; N 4.77 7.63 -0.11; H 4.38 7.70 0.85; N 8.02 1.51 0.78; H 7.78 1.55 1.79; N -0.02 6.04 2.00; H 0.30 5.77 2.94; N 2.77 8.91 2.24; H 2.36 9.19 3.14; N 8.86 6.00 1.85; H 8.08 5.94 2.54; N 0.24 -0.04 2.02; H -0.06 0.24 2.96; N -1.37 7.44 -0.08; H -1.49 7.54 0.96; N 10.54 1.66 0.91; H 10.41 1.71 1.93; N 5.71 3.16 2.13; H 5.33 2.99 3.07"}}, {"copies": 16, "per_nm²": 14.8, "mean_of_all_copies_eV": {"rev-vdW-DF2": 0.37, "r²SCAN+rVV10": 0.38, "optB88-vdW": 0.31, "RPBE": 0.93}, "in_rev-vdW-DF2": {"copies_by_their_bonds": {"N to 1 Mo": 10, "N to 5 Mo": 4, "N to 4 Mo": 2}, "bonds_to_the_slab_Å": {"N–Mo": "1.73 to 2.40"}, "to_the_nearest_other_copy_Å": "2.50 to 2.90", "mean_bader_charge_e": -0.73, "work_function_eV": 4.08, "largest_move_of_a_slab_atom_Å": 0.57, "the_last_copy_is_bonded": "N to 1 Mo", "the_last_copy's_wavenumbers_cm-1": "180 291 475 550 750 3298", "structure_Å": "N 8.90 5.86 1.90; H 9.47 6.28 2.65; N 10.90 1.37 0.81; H 10.96 1.46 1.84; N -1.67 7.70 0.82; H -1.67 7.79 1.85; N 9.00 0.02 1.93; H 9.32 0.66 2.68; N 3.12 0.01 1.94; H 3.88 0.51 2.44; N 6.07 5.87 1.77; H 6.63 5.68 2.61; N 0.05 6.01 1.91; H -0.06 6.60 2.75; N 9.26 3.02 1.96; H 9.01 3.87 2.50; N 3.05 3.11 1.86; H 3.21 3.38 2.84; N 4.69 7.45 0.06; H 4.99 7.41 1.07; N 7.71 4.33 0.08; H 7.87 4.51 1.10; N 4.53 1.41 0.01; H 4.91 1.50 1.00; N 3.12 8.95 1.78; H 3.83 8.88 2.53; N 6.04 2.92 1.72; H 6.61 3.23 2.52; N 1.37 4.43 -0.09; H 1.34 4.67 0.93; N 2.94 6.03 1.71; H 3.15 6.62 2.52"}}, {"copies": 18, "per_nm²": 16.7, "each_further_copy_eV": {"rev-vdW-DF2": 1.37, "r²SCAN+rVV10": 1.43, "optB88-vdW": 1.42, "RPBE": 2.25, "range": "0.88 eV, 54% of their mean size (0.06 eV without RPBE)", "signs": "agree"}, "mean_of_all_copies_eV": {"rev-vdW-DF2": 0.48, "r²SCAN+rVV10": 0.5, "optB88-vdW": 0.43, "RPBE": 1.07}, "in_rev-vdW-DF2": {"copies_by_their_bonds": {"N to 1 Mo": 12, "N to 5 Mo": 6}, "bonds_to_the_slab_Å": {"N–Mo": "1.79 to 2.25"}, "to_the_nearest_other_copy_Å": "2.66 to 2.68", "mean_bader_charge_e": -0.72, "work_function_eV": 4.46, "largest_move_of_a_slab_atom_Å": 0.39, "the_last_copy_is_bonded": "N to 5 Mo", "the_last_copy's_wavenumbers_cm-1": "360 544 627 820 886 2804", "structure_Å": "N 7.68 4.39 0.11; H 8.01 4.37 1.11; N 0.16 5.92 1.78; H 0.84 5.74 2.54; N 0.16 -0.09 1.78; H 0.84 -0.27 2.54; N 6.16 5.92 1.78; H 6.83 5.73 2.54; N 9.16 2.92 1.78; H 9.84 2.73 2.54; N 9.11 -0.05 1.74; H 9.79 0.26 2.45; N 3.10 -0.06 1.74; H 3.79 0.26 2.45; N 6.11 2.95 1.74; H 6.79 3.26 2.45; N 0.10 2.95 1.74; H 0.78 3.26 2.45; N 10.68 1.39 0.11; H 11.01 1.37 1.11; N 4.68 7.40 0.11; H 5.01 7.37 1.11; N 1.68 4.39 0.11; H 2.01 4.37 1.11; N 3.11 5.95 1.74; H 3.79 6.26 2.45; N 4.68 1.39 0.11; H 5.01 1.37 1.11; N 3.16 2.91 1.78; H 3.83 2.72 2.54; N 6.16 -0.09 1.78; H 6.83 -0.27 2.54; N 9.11 5.95 1.74; H 9.78 6.27 2.45; N -1.32 7.40 0.10; H -0.99 7.37 1.11"}}], "denser_layers": "With 19 copies DFT's relaxations left no such layer: two copies came within bonding distance (1 start). So the last row is where the search ended, and a real layer may saturate before or after it.", "lower_structures": ["In rev-vdW-DF2, with 14 in the cell, a start in which two copies came within bonding distance ended 3.87 eV a cell lower, so that layer is at best metastable.", "In rev-vdW-DF2, with 16 in the cell, a start in which two copies came within bonding distance ended 4.36 eV a cell lower, so that layer is at best metastable."], "whether_the_methods_agree_on_further_copies": {"margin_eV": 0.05, "on_each_member's_sign": {"agree": 4, "disagree": 0, "too_close_to_tell": 1}, "on_each_pair's_order": {"agree": 9, "disagree": 1}}, "doubts": ["Some of these results are doubtful; see the notes after them."], "notes_on_the_results": {"doubts": ["With 10, 12, 14 in the cell, atoms of the slab move by up to 1.1 Å, which the listed structures don't show. So those energies include a lifting of atoms or a rebuilding of the face, which wasn't searched for itself. They can lie several eV a cell above the lowest, so no further copy's energy is listed between such a row and the next."]}, "run_times": ["a search for a fragment's layers with the learned potential PET-MAD (152 atoms): 7,777 s on 16 vCPUs (AMD EPYC).", "anneals by molecular dynamics, and relaxations with a learned potential, and not DFT, 10 runs (110 to 146 atoms): 69 to 234 s each on one shared H100.", "relaxations with a learned potential, and not DFT, 10 runs (110 to 146 atoms): 1 to 3 s each on one shared H100.", "rev-vdW-DF2 relaxation of a slab in our DFT code, 34 runs (108 to 146 atoms): 56 to 626 s each on 16 vCPUs (AMD EPYC, Intel Xeon).", "rev-vdW-DF2 single point on a slab in our DFT code, with a search for lower electronic states, 11 runs (108 to 144 atoms): 31 to 1,922 s each on 16 vCPUs (AMD EPYC, Intel Xeon).", "r²SCAN+rVV10 single point on a slab in our DFT code, with a search for lower electronic states, 10 runs (108 to 144 atoms): 227 to 1,115 s each on 16 vCPUs (AMD EPYC, Intel Xeon).", "optB88-vdW single point on a slab in our DFT code, with a search for lower electronic states, 10 runs (108 to 144 atoms): 79 to 143 s each on 16 vCPUs (AMD EPYC, Intel Xeon).", "RPBE single point on a slab in our DFT code, with a search for lower electronic states, 10 runs (108 to 144 atoms): 66 to 122 s each on 16 vCPUs (AMD EPYC, Intel Xeon).", "rev-vdW-DF2 force constants of an adsorbate by finite differences in our DFT code, 9 runs (110 to 144 atoms): 247 to 589 s each on 16 vCPUs (AMD EPYC, Intel Xeon)."]}